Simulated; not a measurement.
{"formula": "SrSc2Se4", "space_group": "Cmcm", "property": "orbital make-up of the electronic states", "method": {"name": "r²SCAN+rVV10, with Löwdin's projections of the states", "program": "our DFT code", "known_error": "In our tests on 61 crystals, our DFT code and VASP agreed within 0.05 eV on a centre and 1 point on a share nine times in ten, but another choice of orbitals often changes a share by 10 to 60% of itself, and typically moves a centre by 0.1 eV, or by 0.3 for an early metal's d and 0.7 for a metal's p."}, "notes": ["Our DFT code projects the states on free atoms' orbitals, made orthogonal by Löwdin's method, and our own script averages over energy, so counts and shares are approximate.", "A shell's centre is the mean energy of the middle 80% of its filled states, over all its element's atoms, and its marks are the means around their 10% and 90% points. Its count includes its share of the bonds, so a formally empty shell has one too.", "Energies are from the valence-band top, and states are counted down to −17 eV. A shell may have gaps between its marks, so its centre is a mean and needn't be a level. Weight in a distant band can pull a mark far out, and the centre too.", "The shares of the highest filled and the lowest empty state are means over any states that are degenerate with them. Those within 0.3 eV can differ, since a flatter band nearby can outweigh that state.", "The rest of the states lies in shells that aren't named, such as most elements' outer s, or in no orbital, as between the atoms. Most metals' empty p shells aren't projected on, so their neighbours' counts and shares take in part of that weight.", "The empty d shell of Sr is projected on for the shares, and not for the counts.", "The d shells of Sr and Sc are wide enough to take in part of the neighbours' states, so their weight in the filled states can be too high.", "These states are calculated without spin–orbit coupling, which would split Se 4p."], "caution": "The crystal's structure or ground state is in some doubt; see the notes after the results.", "values": {"filled_shells": {"Sc 3d": {"electrons_per_atom": 1.6, "centre_eV": null, "lower_mark_eV": null, "upper_mark_eV": -1.2}, "Se 4p": {"electrons_per_atom": 4.9, "centre_eV": -2.31, "lower_mark_eV": -3.9, "upper_mark_eV": -0.9}}, "shares_within_0.3_eV_of_the_valence_band_top_percent": {"Se 4p": 91, "Sc 3d": 5, "Sr 4d": 2, "the rest": 2}, "shares_within_0.3_eV_of_the_conduction_band_bottom_percent": {"Sc 3d": 79, "Sr 4d": 9, "Se 4p": 6, "the rest": 6}, "shares_of_the_highest_filled_state_percent": {"Se 4p": 96, "Sr 4d": 1, "Sc 3d": 1, "the rest": 2}, "shares_of_the_lowest_empty_state_percent": {"Sc 3d": 79, "Sr 4d": 13, "Se 4p": 4, "the rest": 5}}, "structure": {"cell": {"a": 3.958, "b": 12.882, "c": 13.45}, "sites": [["Sr", "4c", 0, 0.1108, 0.25], ["Sc", "8f", 0, 0.3652, 0.067], ["Se", "4a", 0, 0, 0], ["Se", "4c", 0, 0.4346, 0.25], ["Se", "8f", 0, 0.2689, 0.6115]], "relaxed_in": "r²SCAN+rVV10", "starting_structure": "a calculated one from the Alexandria database"}, "ground_state": {"method": "r²SCAN+rVV10", "program": "our DFT code", "energy_above_hull_meV_per_atom": 29, "magnetic_order": "none"}, "notes_on_the_results": {"notes": ["Part of Sc 3d lies far down, among the s bands, which pull its lower mark down to −8.3 eV, and can pull its centre too, which comes out at −2.61 eV, so neither is given as a value.", "The remaining notes are on the crystal's structure and ground state.", "The crystal lies 29 meV per atom above another structure of this formula, one built by analogy with a form of SrLu₂Se₄, in space group Pnma.", "At its size, the gap in r²SCAN+rVV10 is typically 20 to 40% too narrow, by our tests, and can be under half the real one."]}, "run_times": {"this_property": ["Our DFT code, r²SCAN+rVV10 single point with density of states, 2 runs (14 atoms, 192 k-points, 1,125-point k-mesh for the density of states): 46 to 60 s each on 16 vCPUs (AMD EPYC).", "Of these, the runs added for the analysis of the shells (methods run: r²SCAN+rVV10) used 12 vCPU-minutes.", "Of these, the runs added for the analysis of the band edges (methods run: r²SCAN+rVV10) used 16 vCPU-minutes.", "A calculation may also rest on runs that weren't added for it."]}}